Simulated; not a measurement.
{"formula": "Sb2Se3", "space_group": "Pnma", "property": "relaxed structure and ground state", "method": {"name": "RPBE", "program": "dft", "in_general": "The crystal is relaxed with density functional theory in a plane-wave PAW code, using RPBE, a GGA functional, with spin. DFT starts from a learned potential's guess (PET-MAD or PET-OMat) where that lies near the starting structure, and from the starting structure too where the guess goes far. A few collinear magnetic orders are tried wherever a moment survives, and the relaxation keeps the starting symmetry unless such an order lowers it. All this is at 0 K, for perfectly ordered crystals, without zero-point energy, spin–orbit coupling, a Hubbard U or long-range dispersion forces."}, "caution": "Some of these results are doubtful; see the notes after them.", "structure": {"cell": {"a": 17.142, "b": 4.072, "c": 11.322}, "sites": [["Sb", "4c", 0.0382, 0.25, 0.1567], ["Sb", "4c", 0.3977, 0.25, 0.96], ["Se", "4c", 0.0337, 0.25, 0.6401], ["Se", "4c", 0.1618, 0.25, 0.3124], ["Se", "4c", 0.3959, 0.25, 0.5322]], "relaxed_in": "RPBE", "starting_structure": "a measured one from the Crystallography Open Database", "before_relaxation": {"space_group": "Pnma", "cell": {"a": 11.68, "b": 3.98, "c": 11.58}, "sites": [["Sb", "4c", 0.0305, 0.25, 0.172], ["Sb", "4c", 0.3522, 0.25, 0.9603], ["Se", "4c", 0.0534, 0.25, 0.6268], ["Se", "4c", 0.2132, 0.25, 0.3065], ["Se", "4c", 0.3698, 0.25, 0.5566]]}}, "values": {"volume_Å3_per_atom": 39.51, "density_g_per_cm3": 4.04, "formation_energy_eV_per_atom": -0.239, "band_gap_eV": 0.87, "least_direct_gap_eV": 1.06, "magnetic_order": "none"}, "measured": ["Measured at an unlisted temperature: a = 11.680 Å, b = 3.980 Å and c = 11.580 Å (Zeitschrift für anorganische und allgemeine Chemie 263, 280, 1953; COD 1537807). The relaxed volume is 46.8% larger. In the measured cell, the relaxed fractional coordinates put the farthest atom 0.60 Å from its measured place. One Sb atom's 5 nearest Se in the measured crystal lie at a mean of 2.82 Å, and in the relaxed one the same atoms lie at a mean of 2.89 Å. Either the calculation or the measurement may be at fault, since published coordinates are often much less sure than the cell."], "notes_on_the_results": {"notes": ["Relaxed Sb₂Se₃: space group Pnma, 20 atoms in the primitive cell, 39.51 Å³ per atom, 4.04 g/cm³", "Neighbours: Sb1 has 6 Se (3 at 2.72 to 2.76 and 3 at 3.24 to 3.31 Å). Sb2 has 5 Se (1 at 2.59, 2 at 2.82 and 2 at 3.11 Å). Se1 has 5 Sb (1 at 2.59, 2 at 3.11 and 2 at 3.31 Å). Se2 has 3 Sb (1 at 2.76 and 2 at 2.82 Å). Se3 has 3 Sb (2 at 2.72 and 1 at 3.24 Å, the nearest two 97° apart).", "The strongest bonds, judged by their lengths, form chains, and the shortest contact between those is Sb–Se at 3.24 Å.", "DFT ends in this structure from a learned potential's guess, which lay near the starting structure.", "Formation energy: −0.239 eV per atom, from rhombohedral Sb (space group R-3m) and trigonal Se (space group P3_121).", "Magnetism: no moments survive from a start with parallel spins.", "Band gap (RPBE): 0.87 eV, indirect, from a point near k = (0.05, 0.07, 0.04) to the zone-boundary point k = (0, 0, 0.5). At their nearest, the two edges' k-points lie 0.28 Å⁻¹ apart. The least direct gap is 1.06 eV, at a point near k = (0, 0, 0.33). Here k is in the reciprocal axes of the conventional cell."], "on_the_method": {"caveats": ["Its layers, chains or molecules are all but unbound in this functional, so its volume probably depends on where the relaxation stopped."]}}, "run_times": {"this_calculation": ["RPBE single point (20 atoms, 20 k-points, spin-polarised): 1.7 min on 4 vCPUs (Intel Xeon).", "RPBE relaxation (20 atoms, 20 k-points, 30 steps): 11 min on 4 vCPUs (Intel Xeon).", "RPBE relaxation, 2 runs (20 atoms, 2 steps): 32 s (24 k-points) and 48 s (60 k-points) on 16 vCPUs (Intel Xeon).", "RPBE single point with band energies, 2 runs (20 atoms, 32 k-points): 35 s (bands at 28 k-points) and 62 s (bands at 65 k-points) on 16 vCPUs (Intel Xeon).", "RPBE single point with band energies (20 atoms, 32 k-points, bands at 17 k-points): 58 s on 4 vCPUs (Intel Xeon).", "Together these used 1.7 vCPU-hours."]}}